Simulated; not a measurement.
{"material": "ZrO2 with Gd on 6.25% of the cation sites and compensating vacancies on 1.56% of the O sites, as a (111) film at +2% biaxial strain", "wanted": "its permittivity, stiffness and piezoelectric constants", "series": ["Fluorite oxides with 2 Gd on cation sites and 1 anion vacancy, in a cell of 32 formula units, as a (111) film at +2% strain: the host changes", "ZrO2 with 2 X on cation sites and 1 anion vacancy, in a cell of 32 formula units, as a (111) film at +2% strain: the element X changes", "ZrO2 with 2 Gd on cation sites and 1 anion vacancy, in a cell of 32 formula units, as a (111) film: the strain changes", "ZrO2 with 2n Gd on cation sites and n anion vacancies, in a cell of 32 formula units, as a (111) film at +2% strain: the number n changes"], "method": "Plane-wave PAW DFT in our DFT code, at 0 K, in a neutral periodic cell of 32 formula units, Zr30Gd2O63, with a smooth cutoff centred at 570 eV (510 in HSE06). Structures were searched with the learned potential PET-MAD, and relaxed on the forces of r²SCAN+rVV10. The cations are in one fixed quasi-random arrangement. Vacancies and guest anions are on the lowest sites that a search of each stress-free phase found. The search for the tetragonal phase leans against forms in which Hf and Zr lose their eighth bond, so such a form can lie lower. The film is a bulk cell with no surfaces, whose plane is held at this strain from the same composition's stress-free polar phase (positive is tensile). It can stretch and shear out of that plane. The other phases are clamped to that plane, each in the lowest of the orientations that fit it best. One that wasn't found may last in an orientation that fits less well. The 4f shell of Gd is held in the core. Values in r²SCAN, PBEsol and LDA are each relaxed again in that functional, on its own lattice. Gaps are between the last filled and the first empty level on four k-points that include Γ, after a search for lower electronic states, and HSE06's are on the r²SCAN+rVV10 structures. Optical permittivities and Born charges are by perturbation theory, on k-points that our DFT code refines. The ions' harmonic response, the stiffness and the Berry phases are by finite differences on the k-point (¼, ¼, ¼).", "definitions": "Permittivities are relative and at fixed strain, stiffnesses are at fixed field, and piezoelectric constants are the proper ones. All are those of one domain, with no part from moving walls, hopping defects or a change of phase. Axes 1, 2 and 3 are x, y and z, which lie along or near each cell's a, b and c. In the polar phase a is the long axis, and c points along the polarisation as counted from the fluorite structure. The tetragonal phase has a cell like the fluorite's, and its fourfold axis is that of its largest shift, which is usually a. d33f is along the normal of the film, with the plane across it clamped. A mean is a third of the trace. Stiffnesses are the slopes of the stress in the strained state, and C13 is that of σ3. The effective polar frequency is that at which one vibration with all the Born charges' strength would give the ions' part of the permittivity. The shifts are means along axis 3, for a field or a strain along it, and linearity is tested only there. Coordinations are Hoppe's effective ones.", "known_errors": ["Mean errors of r²SCAN+rVV10 against measurements at room temperature, with marks that were set beforehand: monoclinic and polar fluorites' static permittivity, 17% on 4 values (mark 25%); bulk yttria-stabilised zirconia's static permittivity, 21% on 4 values (mark 20%) and 44% on 1 change with doping, which misses; doped tetragonal and cubic films' static permittivity, 41% on 6 values (mark 25%), which misses; yttria-stabilised zirconia's optical permittivity, 9% on 1 value (mark 10%).", "For HfO2 and its alloys alone, the sizes were off by these amounts: static permittivity −31 to +145% (8 values).", "For ZrO2 and its alloys alone, the sizes were off by these amounts: static permittivity −11 to +27% (6 values); optical permittivity +9% (1 value).", "Laboratories differ by up to about half on these permittivities. Stiffnesses, piezoelectric constants, strained films and uncompensated vacancies weren't checked against measurements.", "Against denser k-meshes, in one or two doped cells, the semilocal permittivities, stiffnesses and e33 moved by 0.2% at most, and the shears' e by under 2%, but the one k-point splits tetragonal HfO2's two equal principal values by up to 6%.", "In 16 polar cells VASP, along our DFT code's patterns of shifts, differed on average by 2.9% in the ions' part of ε33, 3.7% in e33 and 0.6% in C33.", "In 3 doped hafnias, the standard deviation between two or three quasi-random arrangements was 0 to 2% in the monoclinic phase's mean static permittivity, 1 to 5% in the polar one's, 18 to 39% in the tetragonal one's and 7 to 43% in e33.", "In 5 doped zirconias, the standard deviation between two or three quasi-random arrangements was 0 to 1% in the monoclinic phase's mean static permittivity, 1 to 10% in the polar one's, 2 to 7% in the tetragonal one's and 3 to 32% in e33."], "doubts": ["Some of these results are doubtful; see the notes after them."], "phases": {"polar orthorhombic (Pca2₁)": {"mean_static_permittivity": {"r²SCAN+rVV10": 31.5, "r²SCAN": 32.3, "PBEsol": 32.6, "LDA": 32.9}, "static_permittivity_normal_to_the_film": {"r²SCAN+rVV10": 30.6, "r²SCAN": 31.2, "PBEsol": 31.5, "LDA": 32.4}, "static_permittivity_11_22_33": {"r²SCAN+rVV10": [22.6, 30.8, 41.2], "r²SCAN": [22.9, 32.4, 41.5], "PBEsol": [24.1, 32.9, 40.9], "LDA": [22.8, 30.6, 45.4]}, "mean_optical_permittivity": {"r²SCAN+rVV10": 4.97, "r²SCAN": 4.94, "PBEsol": 5.42, "LDA": 5.4}, "e33_C_per_m2": {"r²SCAN+rVV10": -0.73, "r²SCAN": -0.78, "PBEsol": -0.67, "LDA": -0.23}, "e31_C_per_m2": {"r²SCAN+rVV10": -1.39, "r²SCAN": -2.14, "PBEsol": -1.31, "LDA": 0.85}, "e32_C_per_m2": {"r²SCAN+rVV10": -1.87, "r²SCAN": -1.98, "PBEsol": -1.69, "LDA": -1.19}, "e15_C_per_m2": {"r²SCAN+rVV10": -0.09, "r²SCAN": -0.19, "PBEsol": -0.09, "LDA": 0.11}, "e24_C_per_m2": {"r²SCAN+rVV10": 0.93, "r²SCAN": 0.92, "PBEsol": 0.97, "LDA": 1.09}, "d33f_pm_per_V": {"r²SCAN+rVV10": 2.95, "r²SCAN": 2.6, "PBEsol": 3.19, "LDA": 7.03}, "C11_C22_C33_GPa": {"r²SCAN+rVV10": [289, 364, 368], "r²SCAN": [262, 357, 363], "PBEsol": [284, 351, 355], "LDA": [301, 381, 377]}, "C23_C13_C12_GPa": {"r²SCAN+rVV10": [118, 84, 110], "r²SCAN": [114, 72, 95], "PBEsol": [116, 85, 110], "LDA": [128, 95, 128]}, "C44_C55_C66_GPa": {"r²SCAN+rVV10": [67, 51, 88], "r²SCAN": [65, 43, 82], "PBEsol": [63, 49, 84], "LDA": [63, 53, 89]}, "gap_eV": {"r²SCAN+rVV10": 3.99, "r²SCAN": 4.02, "PBEsol": 3.54, "LDA": 3.58, "HSE06": 5.08}, "lattice_constants_A": {"r²SCAN+rVV10": [5.318, 5.129, 5.162], "r²SCAN": [5.334, 5.14, 5.174], "PBEsol": [5.301, 5.117, 5.148], "LDA": [5.247, 5.084, 5.109]}, "what_explains_them_in_r²SCAN+rVV10": {"angles_deg": [91.4, 91.4, 91.4], "volume_per_cation_site_A3": 35.17, "density_g_per_cm3": 5.99, "by_element": {"Gd": {"coordination": 6.9, "bond_A": 2.337, "bader_charge_e": 2.22, "mean_born_charge_e": 4.05, "shift_against_O_pm_per_MV_per_cm": 2.14, "shift_against_O_pm_per_percent_of_strain": -1.3}, "Zr": {"coordination": 6.5, "bond_A": 2.151, "bader_charge_e": 2.69, "mean_born_charge_e": 5.35, "shift_against_O_pm_per_MV_per_cm": 1.62, "shift_against_O_pm_per_percent_of_strain": -0.66}, "O": {"coordination": 3.3, "bond_A": 2.158, "bader_charge_e": -1.35, "mean_born_charge_e": -2.67}}, "mean_stress_in_the_plane_GPa": 6.2, "anions'_mean_polar_shift_A": 0.233, "vacancies'_and_guest_anions'_sites": [{"what": "anion vacancy", "bonded_sites": ["Zr", "Zr", "Zr"], "nearest_dopant_A": 4.5}], "effective_polar_frequency_per_cm": 257, "ions'_part_of_the_permittivity_33": {"linear": 36.2, "between fields of ±1 MV/cm": 36.8}, "with_the_ions_clamped": {"e33_C_per_m2": 0.57, "C33_GPa": 407}, "ions'_part_of_e33_C_per_m2": {"linear": -1.31, "between strains of ±0.5%": -1.32}}}, "tetragonal (P4₂/nmc)": {"orientation": "It has its fourfold axis at about 55° to the film's normal.", "mean_static_permittivity": {"r²SCAN+rVV10": 50.5, "r²SCAN": 48.0, "PBEsol": 257.5, "LDA": 39.4}, "static_permittivity_normal_to_the_film": {"r²SCAN+rVV10": 28.1, "r²SCAN": 29.1, "PBEsol": 29.8, "LDA": 27.2}, "static_permittivity's_principal_values": {"r²SCAN+rVV10": [20.9, 34.2, 96.4], "r²SCAN": [21.0, 34.4, 88.8], "PBEsol": [22.3, 35.2, 714.9], "LDA": [22.1, 33.3, 62.6]}, "mean_optical_permittivity": {"r²SCAN+rVV10": 4.99, "r²SCAN": 4.96, "PBEsol": 5.44, "LDA": 5.45}, "gap_eV": {"r²SCAN+rVV10": 4.43, "r²SCAN": 4.37, "PBEsol": 3.92, "LDA": 3.91, "HSE06": 5.56}, "lattice_constants_A": {"r²SCAN+rVV10": [5.155, 5.137, 5.242], "r²SCAN": [5.166, 5.146, 5.264], "PBEsol": [5.141, 5.125, 5.224], "LDA": [5.103, 5.096, 5.158]}, "share_of_Hf_and_Zr_with_eight_bonds_of_those_that_vacancies_allow": {"r²SCAN+rVV10": 0.53, "r²SCAN": 0.5, "PBEsol": 0.65, "LDA": 0.61}, "what_explains_them_in_r²SCAN+rVV10": {"angles_deg": [90.4, 92.4, 93.2], "volume_per_cation_site_A3": 34.62, "density_g_per_cm3": 6.084, "by_element": {"Gd": {"coordination": 7.6, "bond_A": 2.357, "bader_charge_e": 2.22, "mean_born_charge_e": 4.05, "shift_against_O_pm_per_MV_per_cm": 0.64}, "Zr": {"coordination": 6.4, "bond_A": 2.15, "bader_charge_e": 2.69, "mean_born_charge_e": 5.36, "shift_against_O_pm_per_MV_per_cm": 0.66}, "O": {"coordination": 3.3, "bond_A": 2.159, "bader_charge_e": -1.35, "mean_born_charge_e": -2.68}}, "mean_stress_in_the_plane_GPa": 4.1, "anions'_mean_tetragonal_shift_along_a_b_c_A": [0.01, 0.04, 0.27], "vacancies'_and_guest_anions'_sites": [{"what": "anion vacancy", "bonded_sites": ["Zr", "Zr", "Zr", "Zr"], "nearest_dopant_A": 4.1}], "effective_polar_frequency_per_cm": 197, "ions'_part_of_the_permittivity_33": {"linear": 16.5, "between fields of ±1 MV/cm": 16.5}}}, "monoclinic (P2₁/c)": {"orientation": "It has its long axis (when stress-free) at about 55° to the film's normal, its twofold axis at about 55° to the film's normal and the normal within its obtuse angle.", "mean_static_permittivity": {"r²SCAN+rVV10": 21.0, "r²SCAN": 21.3, "PBEsol": 21.8, "LDA": 20.5}, "static_permittivity_normal_to_the_film": {"r²SCAN+rVV10": 21.5, "r²SCAN": 21.9, "PBEsol": 22.3, "LDA": 20.9}, "static_permittivity's_principal_values": {"r²SCAN+rVV10": [18.3, 22.1, 22.6], "r²SCAN": [18.2, 22.6, 23.2], "PBEsol": [18.5, 23.1, 23.7], "LDA": [17.8, 21.5, 22.3]}, "mean_optical_permittivity": {"r²SCAN+rVV10": 4.95, "r²SCAN": 4.92, "PBEsol": 5.38, "LDA": 5.38}, "gap_eV": {"r²SCAN+rVV10": 4.02, "r²SCAN": 4.13, "PBEsol": 3.62, "LDA": 3.55, "HSE06": 5.16}, "lattice_constants_A": {"r²SCAN+rVV10": [5.154, 5.353, 5.016], "r²SCAN": [5.176, 5.361, 5.028], "PBEsol": [5.143, 5.344, 4.998], "LDA": [5.093, 5.31, 4.961]}, "what_explains_them_in_r²SCAN+rVV10": {"angles_deg": [90.5, 95.1, 90.7], "volume_per_cation_site_A3": 34.46, "density_g_per_cm3": 6.113, "by_element": {"Gd": {"coordination": 6.8, "bond_A": 2.297, "bader_charge_e": 2.2, "mean_born_charge_e": 3.98, "shift_against_O_pm_per_MV_per_cm": 0.47}, "Zr": {"coordination": 6.6, "bond_A": 2.137, "bader_charge_e": 2.67, "mean_born_charge_e": 5.29, "shift_against_O_pm_per_MV_per_cm": 0.63}, "O": {"coordination": 3.3, "bond_A": 2.14, "bader_charge_e": -1.34, "mean_born_charge_e": -2.64}}, "mean_stress_in_the_plane_GPa": -2.0, "vacancies'_and_guest_anions'_sites": [{"what": "anion vacancy", "bonded_sites": ["Zr", "Zr", "Zr"], "nearest_dopant_A": 3.5}], "effective_polar_frequency_per_cm": 334, "ions'_part_of_the_permittivity_33": {"linear": 17.1, "between fields of ±1 MV/cm": 17.1}}}}, "changes": {"from": "ZrO2 with Gd on 6.25% of the cation sites and compensating vacancies on 1.56% of the O sites, as a (111) film at 0% biaxial strain", "the polar phase's static permittivity normal to the film": {"r²SCAN+rVV10": 4.7, "r²SCAN": 4.7, "PBEsol": 4.5, "LDA": 5.6, "methods_agree_on_the_sign": "yes"}, "the polar phase's e33, in C/m²": {"r²SCAN+rVV10": 0.35, "r²SCAN": 0.1, "PBEsol": 0.32, "LDA": 0.85, "methods_agree_on_the_sign": "yes"}, "the polar phase's d33 with its plane clamped, in pm/V": {"r²SCAN+rVV10": 4.07, "r²SCAN": 3.82, "PBEsol": 4.11, "LDA": 7.06, "methods_agree_on_the_sign": "yes"}, "the tetragonal phase's static permittivity normal to the film, with its fourfold axis at about 55° to the film's normal": {"r²SCAN+rVV10": -11.3, "r²SCAN": -14.1, "PBEsol": -11.4, "LDA": -7.3, "methods_agree_on_the_sign": "yes"}}, "r²SCAN+rVV10_structure_of_the_polar_phase": {"cell_A": [[10.634, -0.122, -0.132], [-0.131, 10.257, -0.132], [-0.131, -0.122, 10.322]], "fractional_positions": {"Gd": "0.9935 0.9903 0.9889; 0.7634 0.4968 0.7523", "Zr": "0.9828 0.9950 0.4966; 0.9936 0.7575 0.7326; 0.0122 0.7584 0.2457; 0.9886 0.4922 0.0033; 0.9863 0.4903 0.4997; 0.0133 0.2605 0.7483; 0.0131 0.2592 0.2458; 0.7601 0.9984 0.7458; 0.7673 0.9967 0.2478; 0.7335 0.7618 0.0037; 0.7336 0.7612 0.4992; 0.7658 0.4964 0.2494; 0.7380 0.2607 0.0034; 0.7334 0.2570 0.4968; 0.4854 0.9946 0.0018; 0.4831 0.9874 0.5035; 0.5129 0.7578 0.7547; 0.5138 0.7551 0.2515; 0.4849 0.4923 0.0024; 0.4886 0.4886 0.5010; 0.5171 0.2522 0.7515; 0.5134 0.2564 0.2472; 0.2632 0.9894 0.7503; 0.2675 0.9954 0.2566; 0.2459 0.7628 0.0159; 0.2348 0.7558 0.5040; 0.2749 0.4743 0.7406; 0.2659 0.4954 0.2567; 0.2359 0.2589 0.0054; 0.2339 0.2513 0.4977", "O": "0.8492 0.8552 0.8626; 0.8798 0.8687 0.6178; 0.8589 0.8620 0.3720; 0.8841 0.8559 0.1260; 0.9514 0.6002 0.8357; 0.8406 0.6152 0.5783; 0.9344 0.5978 0.3280; 0.8225 0.5963 0.0739; 0.8747 0.3505 0.8809; 0.8910 0.3584 0.6199; 0.8574 0.3659 0.3759; 0.8875 0.3658 0.1296; 0.9285 0.0933 0.8031; 0.8128 0.0939 0.5648; 0.9319 0.0988 0.3258; 0.8177 0.1020 0.0799; 0.6076 0.8995 0.8749; 0.6302 0.8876 0.6256; 0.6089 0.8907 0.3769; 0.6356 0.8949 0.1250; 0.6579 0.6595 0.8422; 0.5791 0.6481 0.5874; 0.6810 0.6563 0.3288; 0.5717 0.6554 0.0842; 0.6065 0.3897 0.8789; 0.6302 0.3829 0.6170; 0.6097 0.3922 0.3707; 0.6377 0.3944 0.1244; 0.6816 0.1604 0.8263; 0.5696 0.1488 0.5799; 0.6786 0.1578 0.3212; 0.5690 0.1606 0.0742; 0.3602 0.8627 0.8804; 0.3818 0.8563 0.6283; 0.3587 0.8589 0.3775; 0.3905 0.8638 0.1296; 0.3971 0.6081 0.8412; 0.3277 0.5922 0.5799; 0.4333 0.5971 0.3350; 0.3250 0.6009 0.0901; 0.3655 0.3539 0.8725; 0.3856 0.3556 0.6267; 0.3601 0.3591 0.3759; 0.3884 0.3643 0.1250; 0.4286 0.0933 0.8269; 0.3164 0.0911 0.5788; 0.4316 0.0969 0.3333; 0.3218 0.0991 0.0833; 0.1214 0.8417 0.8653; 0.1292 0.8925 0.6210; 0.1096 0.8898 0.3745; 0.1464 0.8903 0.1282; 0.0893 0.6438 0.5985; 0.1800 0.6536 0.3344; 0.0795 0.6573 0.0771; 0.1240 0.4004 0.8711; 0.1382 0.3856 0.6207; 0.1109 0.3905 0.3746; 0.1401 0.4003 0.1247; 0.1733 0.1429 0.8367; 0.0696 0.1567 0.5748; 0.1793 0.1545 0.3266; 0.0749 0.1717 0.0800"}}, "notes_on_the_results": {"doubts": ["The methods disagree widely on the polar phase's e33, in C/m²: from -0.78 to -0.23.", "In every method the tetragonal cell has distorted with the cell's own period, and only 50 to 65% of the Hf and Zr that could have eight bonds keep them. That can halve its permittivity.", "The methods disagree widely on the tetragonal phase's mean static permittivity: from 39.4 to 257.5."]}, "run_times": ["one phase's search with PET-MAD, and its r²SCAN+rVV10 relaxations in our DFT code, 3 runs (95 atoms): 786 to 901 s each on 4 vCPUs (AMD EPYC).", "one phase's search with PET-MAD, and its r²SCAN+rVV10 relaxations in our DFT code, 3 runs (95 atoms): 979 to 1,128 s each on 8 vCPUs (AMD EPYC).", "one phase's r²SCAN+rVV10 relaxations in our DFT code as a clamped film, with starts and steps from PET-MAD, 3 runs (95 atoms): 232 to 745 s each on 8 vCPUs (AMD EPYC, Intel Xeon).", "r²SCAN+rVV10 relaxations and responses to fields and strains, for 3 phases, in our DFT code (95 atoms): 2,965 s on 16 vCPUs (AMD EPYC).", "the phases relaxed again in r²SCAN, in our DFT code, with steps from PET-MAD (95 atoms): 333 s on 8 vCPUs (Intel Xeon).", "r²SCAN relaxations and responses to fields and strains, for 3 phases, in our DFT code (95 atoms): 2,737 s on 16 vCPUs (AMD EPYC 9755).", "the phases relaxed again in PBEsol, in our DFT code, with steps from PET-MAD (95 atoms): 279 s on 8 vCPUs (Intel Xeon).", "PBEsol relaxations and responses to fields and strains, for 3 phases, in our DFT code (95 atoms): 929 s on 16 vCPUs (AMD EPYC).", "the phases relaxed again in LDA, in our DFT code, with steps from PET-MAD (95 atoms): 338 s on 8 vCPUs (Intel Xeon).", "LDA relaxations and responses to fields and strains, for 3 phases, in our DFT code (95 atoms): 804 s on 16 vCPUs (AMD EPYC).", "HSE06 single points in our DFT code, with a search for lower electronic states (95 atoms): 656 s on 16 vCPUs (AMD EPYC)."]}